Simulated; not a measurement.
{"reaction": "TiMe(NMe2)3 → Ti(NMe2)3 + Me", "what": "Loss of Me from tris(dimethylamido)(methyl)titanium as a radical, in the gas", "ligands": {"Me": "methyl", "NMe2": "dimethylamido"}, "about": "Each species is calculated as one uncharged molecule in vacuum, in its lowest form found, whatever its form in a real solid, liquid or vapour. Molecules are chosen to fill series, and some have never been made.", "series": ["Loss of Me from MMe(NMe2)3 as a radical, in the gas", "Loss of X from Ti(NMe2)3X as a radical, in the gas", "Loss of Me from TiMeZ3 as a radical, in the gas"], "method": {"program": "The DFT code, in Gaussian basis sets, with all electrons and scalar relativity (X2C).", "structures": "Shapes, conformers and spins were searched with the learned potential OrbMol-v2. The lowest few of each spin were then relaxed in PBE0-D3(BJ), which also gave the harmonic vibrations. That used x2c-TZVPPall on C and H, and the energies' basis on other atoms.", "energies": "Single points on those structures, each with a search for lower electronic states, in x2c-TZVPPall (quadruple zeta from K on) with added diffuse functions, and with no counterpoise correction. Open shells are unrestricted, and so is a singlet where that lowers it. Each species has the spin that is lowest in ωB97M-V, which is the main method. ωB97M(2) is a double hybrid. Its second-order term can fail badly for a partly filled d shell, above all in the first row.", "CCSD(T)": "On restricted Hartree–Fock orbitals, in x2c-TZVPPall, plus MP2's change on going to x2c-QZVPPall with added diffuse functions. Hf to Hg instead have cc-pwCVTZ-PP and cc-pwCVQZ-PP, with core potentials. The valence is correlated, with any shells just under it, and the rest is frozen. It isn't extrapolated to a complete basis.", "thermal_terms": "An ideal gas at 1 bar, of rigid rotors with PBE0-D3(BJ)'s unscaled harmonic vibrations. The entropy of modes under about 100 cm⁻¹ is damped by Grimme's formula. Only one conformer counts, so entropies and free energies of floppy molecules are rough. All the methods share these terms, and the spin–orbit shift.", "charges_and_bond_orders": "Intrinsic charges and spin populations come from the DFT code's own form of intrinsic atomic orbitals, and bond orders are Wiberg–Mayer indices in similar orbitals.", "spin_orbit_coupling": "Only degenerate radicals' first-order lowering is counted, from their PBE0 orbitals, or for a free atom from the DFT code's built-in PBE atom."}, "check_against_measurements": "On 30 measured transition metals' bond enthalpies (nearly all to F, Cl or methyl, and none of them to Zr or Hf), ωB97M-V is off by a mean of 18 kJ/mol (4.8%), and passes the marks that were set beforehand. Its changes between like molecules are 23% off, and 47 of the 49 clear ones have the right sign. The other methods' mean errors are PBE0-D3(BJ) 3.7%, r²SCAN-D4 6.2%, ωB97M(2) 5.3%, CCSD(T) 3.8% on 25. CCSD(T)'s leaves out 1 case with a free Cu atom or opposed spins, withheld by a rule made after this check showed that such values can be far off.", "check_of_the_search": "Of 139 random reactions that were searched again, with 2.5 times the effort and other random starts, 0 of 263 species and 2 of 32 saddles came out over 4 kJ/mol lower. The largest fall in a barrier was 41 kJ/mol (13%). The reaction enthalpies moved by a mean of 0.1 kJ/mol (0.04%). That leaves out 1 whose repeat hadn't ended.", "products_less_reactants": {"enthalpy_at_298_K_kJ_per_mol": {"ωB97M-V": 265.1, "PBE0-D3(BJ)": 262.9, "r²SCAN-D4": 266.4, "ωB97M(2)": 280.9, "CCSD(T)": 283.1}, "agreement": "The 5 values agree on its sign. They span 20 kJ/mol, or 8% of ωB97M-V's.", "its_parts_kJ_per_mol": {"ωB97M-V electronic energy": 275.4, "spin–orbit shift": 0.0, "PBE0-D3(BJ) zero-point energy": -14.5, "heating to 298 K": 4.2}, "PBE0-D3(BJ)_entropy_at_298_K_J_per_mol_K": 157, "ωB97M-V_Gibbs_energy_at_1_bar_kJ_per_mol": {"298 K": 218, "500 K": 186, "700 K": 155}, "D3(BJ)_dispersion's_part_of_PBE0's_value_kJ_per_mol": 14.9}, "the_broken_bond_in_PBE0-D3(BJ)": {"ligand": "Me", "distances_Å": {"Ti–C": 2.11}, "bond_order": 0.78, "relaxed_force_constant_N_per_m": 176, "ligand's_intrinsic_charge_e": -0.44, "ligand's_Bader_charge_e": -0.55, "electronic_energy_to_part_the_unrelaxed_fragments_kJ_per_mol": 332, "their_relaxation_afterwards_kJ_per_mol": {"the rest": -21, "the ligand": -37}}, "ceilings_on_the_rate": {"method": "A rough ceiling, as no path was searched: the equilibrium constant, times the rate at which the two products would rejoin if every collision of hard spheres 5 Å across did so, and at most kT/h. A barrier to rejoining, a change of spin or the need to line up makes the real rate lower, perhaps by powers of ten. It's the forward rate alone, in the high-pressure limit, so a small molecule at a reactor's pressure can be far slower, and a surface far faster. The rates aren't checked against measurements, and an error of 10 kJ/mol changes one 8-fold at 300 °C. The methods share their entropies, whose error can be tenfold too, and isn't in the spread.", "200 °C": {"log10_of_the_rate_per_s": {"ωB97M-V": -11.0, "PBE0-D3(BJ)": -10.8, "r²SCAN-D4": -11.2, "ωB97M(2)": -12.8, "CCSD(T)": -13.0}, "spread_across_methods_in_powers_of_ten": 2.2, "in_ωB97M-V": {"set_by": "the products' parting", "ΔH_kJ_per_mol": 264, "log10_of_the_prefactor_of_exp(−ΔH/RT)_per_s": 18.1}}, "300 °C": {"log10_of_the_rate_per_s": {"ωB97M-V": -6.0, "PBE0-D3(BJ)": -5.8, "r²SCAN-D4": -6.1, "ωB97M(2)": -7.4, "CCSD(T)": -7.6}, "spread_across_methods_in_powers_of_ten": 1.8, "in_ωB97M-V": {"set_by": "the products' parting", "ΔH_kJ_per_mol": 263, "log10_of_the_prefactor_of_exp(−ΔH/RT)_per_s": 18.0}}, "400 °C": {"log10_of_the_rate_per_s": {"ωB97M-V": -2.4, "PBE0-D3(BJ)": -2.3, "r²SCAN-D4": -2.5, "ωB97M(2)": -3.7, "CCSD(T)": -3.8}, "spread_across_methods_in_powers_of_ten": 1.6, "in_ωB97M-V": {"set_by": "the products' parting", "ΔH_kJ_per_mol": 262, "log10_of_the_prefactor_of_exp(−ΔH/RT)_per_s": 17.9}}}, "species": [{"species": "TiMe(NMe2)3", "name": "tris(dimethylamido)(methyl)titanium", "formula": "C7H21N3Ti", "spin": "singlet", "starts_relaxed": {"by the learned potential": 32, "by DFT, until clearly higher": 1}, "in_PBE0-D3(BJ)": {"bonds_to_the_centre": [{"ligand": "Me", "count": 1, "distances_Å": {"Ti–C": 2.11}, "bond_order": 0.78, "relaxed_force_constant_N_per_m": 176, "ligand's_intrinsic_charge_e": -0.44}, {"ligand": "NMe2", "count": 3, "distances_Å": {"Ti–N": 1.887}, "bond_order": 1.01, "relaxed_force_constant_N_per_m": 318, "ligand's_intrinsic_charge_e": -0.29}], "angles_degrees": {"C–Ti–N": [108], "N–Ti–N": [111]}, "centre's_charge_e": {"intrinsic": 1.32, "Bader": 2.06}, "dipole_moment_D": 1.37, "highest_filled_level_eV": -6.16, "orbital_gap_eV": 5.76, "zero_point_energy_kJ_per_mol": 733.6, "entropy_at_298_K_J_per_mol_K": 555, "strongest_harmonic_infrared_bands_[cm⁻¹,km/mol]": [[625, 189], [989, 411], [1298, 168], [2973, 636], [3011, 255]], "atoms_Å": "Ti 0.000 0.000 0.000; C -1.322 -1.306 0.999; H -2.143 -1.616 0.344; H -0.805 -2.212 1.336; H -1.762 -0.827 1.881; C -0.471 -1.256 -2.480; N 0.580 -0.863 -1.574; C 1.887 -1.260 -2.017; H -0.336 -0.809 -3.476; H -1.448 -0.933 -2.107; H -0.515 -2.346 -2.607; H 2.646 -0.940 -1.301; H 2.134 -0.812 -2.990; H 1.963 -2.351 -2.133; C 2.173 -0.819 1.598; N 1.448 0.348 1.159; C 1.929 1.568 1.744; H 1.775 -1.725 1.130; H 2.103 -0.958 2.686; H 3.239 -0.755 1.338; H 1.859 1.549 2.841; H 1.353 2.419 1.381; H 2.984 1.745 1.490; C -1.514 2.261 0.739; N -0.948 1.581 -0.400; C -1.266 2.212 -1.650; H -1.247 1.749 1.670; H -2.611 2.297 0.691; H -1.149 3.295 0.817; H -0.889 3.243 -1.687; H -0.818 1.664 -2.480; H -2.352 2.258 -1.817"}}, {"species": "Ti(NMe2)3", "name": "tris(dimethylamido)titanium", "formula": "C6H18N3Ti", "spin": "doublet", "⟨S²⟩_in_ωB97M-V": 0.754, "starts_relaxed": {"by the learned potential": 32, "by DFT, until clearly higher": 1}, "in_PBE0-D3(BJ)": {"bonds_to_the_centre": [{"ligand": "NMe2", "count": 3, "distances_Å": {"Ti–N": 1.912}, "bond_order": 0.94, "relaxed_force_constant_N_per_m": 294, "ligand's_intrinsic_charge_e": -0.37}], "angles_degrees": {"N–Ti–N": [120]}, "centre's_charge_e": {"intrinsic": 1.12, "Bader": 1.73}, "centre's_intrinsic_spin_population": 1.11, "dipole_moment_D": 0.0, "highest_filled_level_eV": -4.65, "orbital_gap_eV": 4.0, "zero_point_energy_kJ_per_mol": 640.9, "entropy_at_298_K_J_per_mol_K": 517, "strongest_harmonic_infrared_bands_[cm⁻¹,km/mol]": [[599, 210], [991, 456], [1292, 172], [2966, 762], [3002, 274]], "atoms_Å": "Ti 0.000 0.000 0.000; C 2.470 1.646 0.042; N 1.031 1.610 0.056; C 0.455 2.928 0.118; H 2.889 0.636 0.031; H 2.859 2.181 -0.837; H 2.869 2.151 0.934; H 0.750 3.463 1.033; H -0.637 2.882 0.096; H 0.770 3.545 -0.736; C -2.789 -0.985 0.243; N -1.807 -0.005 0.630; C -2.342 0.972 1.542; H -2.372 -1.697 -0.473; H -3.659 -0.514 -0.237; H -3.162 -1.555 1.107; H -2.731 0.500 2.455; H -1.574 1.685 1.849; H -3.170 1.542 1.092; C 1.922 -1.640 -1.560; N 0.781 -1.607 -0.683; C 0.298 -2.927 -0.370; H 1.687 -2.147 -2.507; H 2.773 -2.170 -1.108; H 2.254 -0.629 -1.811; H -0.545 -2.882 0.324; H -0.036 -3.466 -1.269; H 1.077 -3.539 0.106"}}, {"species": "Me", "name": "methyl radical", "formula": "CH3", "smiles": "[CH3]", "spin": "doublet", "⟨S²⟩_in_ωB97M-V": 0.753}], "run_times": ["search over shapes, conformers and spins, with the learned potential OrbMol-v2, 3 runs (4 to 32 atoms): 14 to 570 s each on 4 vCPUs (AMD EPYC).", "PBE0-D3(BJ) relaxations and vibrations, in the DFT code, 2 runs (28 to 32 atoms): 239 to 316 s each on 16 vCPUs (AMD EPYC).", "single points in four functionals, with PBE0's charges and bond orders, in the DFT code, 2 runs (28 to 32 atoms): 181 to 211 s each on 16 vCPUs (AMD EPYC).", "PBE0-D3(BJ) relaxations and vibrations, in the DFT code (4 atoms): 14 s on 4 vCPUs (Intel Xeon).", "single points in four functionals, with PBE0's charges and bond orders, in the DFT code (4 atoms): 15 s on 4 vCPUs (AMD EPYC).", "CCSD(T) in a triple-zeta basis, and MP2 in a quadruple-zeta one, in the DFT code, 2 runs (28 to 32 atoms): 70 to 116 s each on one H200.", "CCSD(T) in a triple-zeta basis, and MP2 in a quadruple-zeta one, in the DFT code (4 atoms): 4 s on 4 vCPUs (AMD EPYC).", "PBE0-D3(BJ) single points of the two unrelaxed fragments, in the DFT code (28 atoms): 26 s on 8 vCPUs (AMD EPYC)."]}